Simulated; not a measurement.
{"formula": "CaFeTeO6", "space_group": "P312", "property": "refractive index and optical absorption", "method": {"name": "r²SCAN+U by independent particles, moved to HSE06's gap, without excitons, local fields, phonons or spin–orbit coupling", "program": "dft", "known_error": "We have no test on magnets, and in our tests on 54 other crystals with direct gaps over 1.2 eV, it missed the refractive index measured below the gap by 3% on average."}, "notes": ["HSE06 can hold up moments and open a false gap in a compound that is really a metal, as many with one d electron or a mixed valence are.", "The onsets share the error of HSE06's gap. In our tests on 44 magnetic insulators of 3d metals, HSE06 missed the measured gap, mostly an edge of absorption, by 0.7 eV on average, and was usually too wide.", "The remaining notes are on the crystal's structure and ground state.", "In our tests on oxides, the gap in r²SCAN with a U missed measured ones by 0.5 eV on average, and was about as often too wide as too narrow.", "r²SCAN+U can choose the wrong magnetic order, or give one to a crystal that really has none."], "caution": "Some of these results are doubtful; see the notes after them.", "values": {"refractive_index_at_long_wavelengths": 2.18, "electronic_permittivity": 4.76, "refractive_index_at_589_nm": 2.05, "refractive_index_at_589_nm_by_polarisation": {"across c": 2.11, "along c": 2.0}, "birefringence_at_long_wavelengths": 0.439, "birefringence_at_589_nm": 1.877, "abbe_number": null, "onset_of_direct_absorption_at_1_per_μm_eV": 1.77, "onset_above_band_gap_eV": 0.15, "onset_of_direct_absorption_at_10_per_μm_eV": 2.0, "direct_absorption_at_589_nm_per_μm": 15, "efficiency_of_an_ideal_solar_cell_0.5_μm_thick_by_direct_absorption_percent": 19.1}, "structure": {"cell": {"a": 5.108, "c": 5.048}, "sites": [["Ca", "1a", 0, 0, 0], ["Fe", "1d", "1/3", "2/3", 0.5], ["Te", "1f", "2/3", "1/3", 0.5], ["O", "6l", 0.3739, 0.0032, 0.7125]], "relaxed_in": "r²SCAN+U (U = 2.5 eV on Fe)", "starting_structure": "a calculated one, made by putting other elements into a structure from the Materials Project or the Crystallography Open Database and relaxing it with the learned potential PET-OMat"}, "ground_state": {"method": "r²SCAN+U", "program": "dft", "energy_above_hull_meV_per_atom": 33, "magnetic_order": "ferromagnetic", "kind_of_order_is_decided_in_this_method": false}, "notes_on_the_results": {"notes": ["Every transition is moved up by 1.13 eV, which makes the least direct gap 1.77 eV, as in HSE06. The band gap in HSE06 is 1.62 eV, and without phonons nothing is absorbed between the two.", "The transition across r²SCAN+U's least direct gap, at L, is weak: its Kane energy 2|p|²/m is 0.09 eV, as a mean over polarisations (0.13 across c and 0.00 along c). No transition at that point up to 3.0 eV higher has a mean Kane energy of 1 eV.", "Some polarisation reaches 1 per μm at 1.77 eV, and at 1.95 eV all of them do, a spread of 0.18 eV. By axis, it is first reached at 1.77 eV across c and 1.94 eV along c.", "Up to 9 eV, the mean ε₂, smoothed, has 6 peaks, of which the lowest in energy and the most prominent are 2.4 at 2.0 eV, 3.6 at 2.9 eV, 4.2 at 5.3 eV and 2.8 at 7.5 eV.", "Light of 589 nm lies above the direct gap, so the index there is the real part of a complex one, which we haven't tested and which can change fast with the wavelength. The mean index doesn't rise from 656 nm to 486, where it is 2.53 and 2.39, so it has no Abbe number.", "Sunlight (AM1.5G) offers 24.8 mA/cm² above the band gap of 1.62 eV, of which a film 500 nm thick on a mirror, with no reflection at its front, absorbs 15.8 by direct transitions. With only the radiative loss of a perfect absorber with that gap, a film's efficiency would be 19.1%. That is as uncertain as the absorption near the edge.", "The shift exceeds the gap that it corrects, so the strength of the absorption near the edge is uncertain. Where that absorption is strong, the index is uncertain too, even at long wavelengths. In a magnet one shift for all transitions is crude, and those within an ion's own shell, which colour many such crystals, are missing. Its magnetic order, with its orbitals, has less symmetry than the given structure, and so adds to any difference between polarisations. Domains, or warmth, would average that part out. If p, d or f levels of Te form a band edge, spin–orbit coupling mixes them, which can brighten a weak or forbidden transition, though not one that parity forbids, and can shrink the spread between polarisations.", "The order of its spins splits polarisations that the given structure makes alike, so the spread of the onsets is unsure, and the birefringence may owe something to that order.", "The remaining notes are on the crystal's structure and ground state.", "The magnetic order is undecided, since the lowest states are too close to rank with confidence.", "A distortion to a lower symmetry strains the crystal by up to 2.7% and shifts atoms by up to 0.07 Å, which is averaged out in the structure that is given."]}, "run_times": {"this_property": ["HSE06 single point (9 atoms, 4×4×4 k-mesh, spin-polarised): 21 s on 16 vCPUs (AMD EPYC).", "r²SCAN+U single point with independent-particle optics, 2 runs (9 atoms, 360 k-points, spin-polarised): 43 s (1 k-point for the optics, 23 empty bands) and 2.5 min (36 empty bands) on 16 vCPUs (AMD EPYC).", "Together these used 57 vCPU-minutes."]}}